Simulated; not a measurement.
{"material": "amorphous SiO₂/largely crystalline HfO₂ with an oxide layer of Al", "family": "dipole layers between amorphous silica and largely crystalline hafnia", "design": {"dopant": "Al", "codopant": null, "share": 50}, "added_cations_1e14_per_cm2": {"Al": 7.26}, "method": "Learned potentials made this structure. NEP89 quenched the two films, and PET-MAD relaxed them, and then, with every mass set to 25 u, melted the middle of the stack at 5000 K, held it at 3200 K for 4.5 ps, cooled it to 1400 K in 9 ps and then to 100 K, and relaxed it. r²SCAN at 500 eV (PAW, Γ point, dipole correction) then relaxed it for up to 12 steps, towards 0.12 eV/Å. Atoms tagged 0 stayed where the potentials put them, and those tagged 2 moved as one body. The undoped stacks' and crystalline oxides' values were calculated beforehand in the DFT code, with the same PAW files. A threshold shift is the vacuum step of a blank, which is the same stack with a layer of HfO₂, less this stack's.", "check_against_measurements": "This method missed its check: for six elements, differences between mean shifts were 0.32 V off, where 0.25 was allowed and predicting no change gives 0.44. That supports a large change's direction, and not its size. The other quantities are unchecked. Measured with Al alone, in other stacks: +40 mV for each 10¹⁴/cm² (Suarez-Segovia et al., IEEE Electron Device Letters), and +0.12 V for 0.56 nm of its oxide (Zheng et al., IEEE Transactions on Electron Devices, 2022).", "limits": "There is no silicon channel, gate metal or fixed charge, and the layer was put at the interface by hand. The potentials have no explicit long-range electrostatics. PET-MAD's energies favour large dipoles more than r²SCAN's do, so it probably exaggerates differences between layers. The slab's free faces can set its gap. The melt's height is fixed by an assumed volume for each oxide, which the added thickness mostly repeats.", "note": "This is one small glass. Its step scatters from glass to glass by 0.6 to 1.2 V, depending on the layer, so only the mean of many is a prediction. A state's shares are as the DFT code divides it among the atoms, and another division would give other shares.", "zero_of_the_shifts": "The blank only adds HfO₂ to HfO₂, which should shift nothing, yet its vacuum step lies 0.26 ± 0.05 V from that of the stack with no layer, for an unknown cause. So the zero of these shifts is unsure by about that much, and those from the blank were mostly more negative than the measured ones.", "threshold_shift_of_all_cells_V": {"mean": 0.183, "standard_error": 0.08, "cells": 128, "mean_from_the_stack_with_no_layer": 0.448}, "r2SCAN": {"vacuum_step_hafnia_less_silica_eV": -2.122, "slab_gap_eV": 4.37, "highest_filled_state_shares": {"O": 0.96, "Si": 0.03, "Hf": 0.0, "Al": 0.01}, "lowest_empty_state_shares": {"O": 0.36, "Si": 0.0, "Hf": 0.64, "Al": 0.0}, "threshold_shift_V": 0.345, "largest_force_left_eV_per_angstrom": 0.105, "dopants": {"Al": {"effective_coordination_number": 4.15, "oxygen_bond_angstrom": 1.782, "share_of_its_oxygens_on_Si": 0.57, "share_of_its_oxygens_on_Hf": 0.43}}, "Si_O_Si_bridges": 40, "oxygens_on_one_Si": 16, "O_O_bonds": 0}, "structure_from_the_learned_potentials": {"cell_angstrom": [10.5, 10.5, 29.0], "elements": "O O Si O Si Si Si O O O O Si O O O O O O O Si O Si O Si O Si Si O O Si O Si O O O O O Si O O Si O Si Si O O Si O O O O Si Si O O O Si O Si O O O O O O O O Si O Si Si O O O O O Hf O O Hf Hf Hf O O Hf O O O O O Hf O O Hf Hf Hf Hf O O O O O Hf O Hf O O O Hf O O O O O O O Hf Hf Hf Hf Hf O Hf Hf O O O O O O Hf O O Hf O O O Hf O O Hf O O O O Al Al O O O Al O Al O O O O Al Al O Al O Al O", "tags": "10101110010010010110101010010010010000111011101000000100111001110110001011212111111121122221121212111121122121122222111111212111111121111221111111111111111111111111", "positions_angstrom": [[3.64, 1.194, 10.09], [4.858, 1.587, 7.776], [4.976, 6.882, 9.66], [4.294, 5.002, 6.855], [0.856, 3.711, 11.229], [2.904, 1.362, 11.526], [6.572, 8.566, 11.742], [9.667, 4.363, 6.259], [8.791, 8.791, 8.403], [2.21, 2.822, 11.444], [9.619, 6.216, 7.923], [8.195, 3.984, 6.88], [4.053, 6.071, 10.753], [8.882, 0.385, 5.308], [7.023, 5.058, 6.524], [10.182, 3.184, 10.239], [2.601, 3.229, 6.043], [1.714, 0.347, 11.79], [7.653, 2.266, 10.586], [2.325, 1.642, 6.144], [1.853, 7.495, 11.556], [7.65, 1.052, 6.154], [3.023, 1.486, 15.103], [9.894, 7.629, 8.659], [7.092, 10.1, 11.434], [5.708, 5.776, 7.112], [1.197, 8.036, 6.383], [10.251, 9.035, 12.354], [0.794, 8.129, 7.98], [0.125, 5.529, 6.829], [5.782, 8.047, 10.414], [8.999, 10.402, 8.408], [2.305, 1.253, 7.747], [2.566, 5.391, 12.907], [0.942, 1.291, 5.401], [7.701, 0.554, 7.706], [5.988, 5.991, 8.699], [3.509, 1.893, 8.654], [4.677, 3.277, 13.92], [8.909, 1.159, 12.537], [2.557, 6.029, 11.358], [0.524, 9.231, 5.531], [8.902, 1.211, 14.16], [4.392, 1.728, 14.149], [10.189, 6.446, 12.601], [8.339, 3.732, 8.477], [5.147, 7.625, 14.174], [3.242, 3.494, 8.663], [4.696, 9.592, 7.22], [5.389, 7.23, 6.45], [7.774, 2.646, 6.101], [4.857, 0.524, 6.519], [4.173, 8.086, 7.128], [8.239, 4.816, 11.078], [3.883, 7.493, 8.621], [3.593, 0.827, 5.535], [8.571, 3.571, 10.107], [8.118, 10.418, 14.701], [0.216, 7.686, 11.664], [1.544, 5.079, 7.489], [6.196, 0.616, 5.62], [0.237, 3.962, 12.686], [1.494, 5.095, 10.581], [10.045, 7.453, 10.232], [0.556, 6.672, 5.762], [9.173, 0.312, 9.963], [5.464, 8.665, 12.98], [10.387, 0.167, 5.888], [2.803, 8.039, 6.267], [2.924, 4.26, 7.258], [8.143, 0.81, 11.121], [10.269, 0.291, 7.498], [5.142, 2.788, 20.45], [8.579, 1.256, 20.832], [6.178, 4.556, 21.868], [7.879, 9.812, 19.412], [1.903, 6.303, 22.845], [5.188, 6.329, 20.438], [4.948, 9.847, 17.157], [1.732, 6.223, 19.127], [7.095, 6.31, 16.7], [3.824, 1.21, 17.093], [5.163, 2.621, 17.553], [8.558, 7.863, 20.834], [9.588, 1.054, 22.623], [7.69, 3.001, 18.892], [0.631, 0.905, 19.654], [6.176, 1.056, 21.876], [8.374, 2.804, 22.97], [3.233, 8.054, 22.807], [7.066, 6.308, 21.25], [7.688, 0.899, 17.216], [2.674, 3.024, 17.44], [1.904, 9.8, 22.849], [4.162, 8.085, 21.001], [7.067, 2.805, 21.251], [1.602, 2.636, 19.097], [8.372, 6.298, 22.965], [2.683, 6.235, 17.317], [7.883, 8.326, 17.074], [10.052, 9.842, 18.044], [2.119, 8.728, 16.888], [9.59, 4.554, 22.61], [3.784, 8.012, 15.05], [7.068, 2.855, 16.944], [3.229, 1.052, 22.796], [0.152, 2.796, 21.907], [3.236, 8.137, 19.104], [7.067, 9.806, 21.253], [8.587, 4.611, 20.78], [2.67, 6.36, 21.003], [8.372, 9.8, 22.976], [0.151, 6.302, 21.909], [0.15, 9.8, 21.918], [6.176, 8.056, 21.877], [0.864, 4.549, 23.683], [4.216, 4.555, 20.997], [4.142, 1.018, 20.957], [6.868, 9.877, 16.12], [9.372, 4.529, 18.741], [4.124, 4.552, 17.238], [8.04, 6.28, 18.642], [9.589, 8.054, 22.619], [9.014, 8.23, 18.809], [3.231, 4.556, 22.795], [0.55, 7.923, 19.316], [3.239, 0.893, 19.037], [2.614, 9.775, 20.968], [10.161, 2.708, 18.178], [8.447, 4.517, 16.758], [4.019, 8.036, 17.262], [5.152, 9.799, 20.421], [0.863, 1.054, 23.692], [9.15, 1.003, 18.849], [1.213, 6.755, 14.877], [6.262, 7.868, 15.368], [0.238, 5.727, 17.63], [1.902, 2.801, 22.843], [0.862, 8.049, 23.69], [5.304, 6.509, 17.577], [1.554, 9.761, 18.779], [3.416, 4.731, 19.161], [0.756, 4.475, 19.698], [2.647, 2.756, 20.941], [1.701, 0.666, 17.113], [1.457, 0.69, 15.398], [3.925, 4.823, 13.977], [8.242, 5.415, 14.154], [5.076, 6.098, 13.766], [7.65, 7.468, 12.159], [1.385, 5.52, 16.187], [0.325, 4.484, 15.16], [2.024, 8.242, 15.179], [1.581, 9.709, 14.407], [3.055, 4.769, 15.508], [0.054, 1.058, 14.344], [5.468, 1.043, 15.211], [0.78, 5.382, 13.616], [8.411, 5.921, 12.453], [4.045, 1.125, 12.686], [0.661, 10.311, 12.99], [6.014, 4.558, 16.295], [9.097, 4.236, 15.07], [8.426, 2.563, 14.972]]}, "structure_after_r2SCAN": {"cell_angstrom": [10.5, 10.5, 29.0], "elements": "O O Si O Si Si Si O O O O Si O O O O O O O Si O Si O Si O Si Si O O Si O Si O O O O O Si O O Si O Si Si O O Si O O O O Si Si O O O Si O Si O O O O O O O O Si O Si Si O O O O O Hf O O Hf Hf Hf O O Hf O O O O O Hf O O Hf Hf Hf Hf O O O O O Hf O Hf O O O Hf O O O O O O O Hf Hf Hf Hf Hf O Hf Hf O O O O O O Hf O O Hf O O O Hf O O Hf O O O O Al Al O O O Al O Al O O O O Al Al O Al O Al O", "tags": "10101110010010010110101010010010010000111011101000000100111001110110001011212111111121122221121212111121122121122222111111212111111121111221111111111111111111111111", "positions_angstrom": [[3.668, 1.174, 10.061], [4.858, 1.587, 7.776], [4.992, 6.886, 9.639], [4.294, 5.002, 6.855], [0.84, 3.656, 11.228], [2.908, 1.28, 11.472], [6.644, 8.561, 11.681], [9.667, 4.363, 6.259], [8.791, 8.791, 8.403], [2.149, 2.715, 11.466], [9.619, 6.216, 7.923], [8.195, 3.984, 6.88], [4.071, 6.05, 10.707], [8.882, 0.385, 5.308], [7.023, 5.058, 6.524], [10.155, 3.151, 10.249], [2.601, 3.229, 6.043], [1.765, 0.2, 11.676], [7.627, 2.26, 10.556], [2.325, 1.642, 6.144], [1.859, 7.444, 11.495], [7.65, 1.052, 6.154], [3.108, 1.558, 14.954], [9.894, 7.629, 8.659], [7.163, 10.087, 11.383], [5.708, 5.776, 7.112], [1.197, 8.036, 6.383], [10.292, 8.981, 12.393], [0.794, 8.129, 7.98], [0.125, 5.529, 6.829], [5.838, 8.033, 10.372], [8.999, 10.402, 8.408], [2.305, 1.253, 7.747], [2.638, 5.355, 12.823], [0.942, 1.291, 5.401], [7.701, 0.554, 7.706], [5.988, 5.991, 8.699], [3.509, 1.893, 8.654], [4.789, 3.255, 13.631], [8.986, 1.194, 12.446], [2.571, 5.986, 11.28], [0.524, 9.231, 5.531], [9.024, 1.151, 14.05], [4.47, 1.735, 13.985], [10.224, 6.416, 12.602], [8.339, 3.732, 8.477], [5.334, 7.569, 14.046], [3.242, 3.494, 8.663], [4.696, 9.592, 7.22], [5.389, 7.23, 6.45], [7.774, 2.646, 6.101], [4.857, 0.524, 6.519], [4.173, 8.086, 7.128], [8.246, 4.787, 11.124], [3.883, 7.493, 8.621], [3.593, 0.827, 5.535], [8.554, 3.565, 10.104], [8.231, 10.354, 14.548], [0.229, 7.652, 11.648], [1.544, 5.079, 7.489], [6.196, 0.616, 5.62], [0.234, 3.963, 12.689], [1.501, 5.021, 10.557], [10.029, 7.436, 10.234], [0.556, 6.672, 5.762], [9.224, 0.333, 9.941], [5.531, 8.678, 12.898], [10.387, 0.167, 5.888], [2.803, 8.039, 6.267], [2.924, 4.26, 7.258], [8.177, 0.821, 11.073], [10.269, 0.291, 7.498], [5.514, 2.665, 20.269], [8.939, 1.068, 20.638], [6.569, 4.433, 21.661], [8.22, 9.621, 19.174], [2.294, 6.18, 22.638], [5.581, 6.213, 20.247], [5.309, 9.75, 16.975], [2.094, 6.11, 18.99], [7.422, 6.146, 16.415], [4.105, 1.141, 16.856], [5.438, 2.514, 17.436], [8.957, 7.749, 20.64], [9.979, 0.931, 22.416], [7.975, 2.889, 18.816], [0.948, 0.753, 19.511], [6.567, 0.933, 21.668], [8.765, 2.681, 22.762], [3.624, 7.931, 22.599], [7.457, 6.186, 21.043], [8.006, 0.79, 17.068], [2.989, 2.957, 17.293], [2.294, 9.677, 22.641], [4.566, 7.961, 20.812], [7.458, 2.682, 21.043], [1.909, 2.461, 18.896], [8.763, 6.175, 22.758], [2.967, 6.177, 17.162], [8.286, 8.135, 16.832], [10.404, 9.679, 17.848], [2.456, 8.706, 16.795], [9.981, 4.432, 22.403], [3.991, 7.921, 14.941], [7.339, 2.728, 16.877], [3.62, 0.929, 22.589], [0.543, 2.673, 21.7], [3.618, 8.012, 18.939], [7.458, 9.683, 21.046], [8.989, 4.497, 20.599], [3.07, 6.238, 20.818], [8.763, 9.677, 22.769], [0.542, 6.179, 21.702], [0.541, 9.677, 21.711], [6.567, 7.933, 21.67], [1.254, 4.426, 23.476], [4.608, 4.434, 20.795], [4.522, 0.901, 20.744], [7.215, 9.669, 16.079], [9.708, 4.416, 18.586], [4.426, 4.472, 17.044], [8.335, 6.151, 18.508], [9.98, 7.931, 22.412], [9.409, 8.034, 18.61], [3.622, 4.433, 22.588], [0.932, 7.818, 19.214], [3.582, 0.754, 18.834], [2.998, 9.657, 20.772], [10.446, 2.568, 18.021], [8.733, 4.373, 16.662], [4.366, 7.945, 17.096], [5.539, 9.681, 20.222], [1.254, 0.931, 23.485], [9.505, 0.815, 18.661], [1.403, 6.749, 14.795], [6.497, 7.775, 15.198], [0.502, 5.722, 17.521], [2.293, 2.678, 22.636], [1.253, 7.926, 23.483], [5.623, 6.399, 17.323], [1.921, 9.635, 18.653], [3.823, 4.69, 18.968], [1.129, 4.335, 19.481], [3.012, 2.632, 20.72], [1.945, 0.658, 17.012], [1.614, 0.692, 15.312], [4.068, 4.799, 13.792], [8.35, 5.442, 14.262], [5.251, 6.052, 13.589], [7.697, 7.454, 12.158], [1.644, 5.487, 16.074], [0.523, 4.471, 15.093], [2.25, 8.217, 15.108], [1.78, 9.685, 14.356], [3.276, 4.717, 15.356], [0.168, 0.964, 14.26], [5.508, 1.081, 15.082], [0.899, 5.389, 13.559], [8.447, 5.91, 12.476], [4.072, 1.027, 12.59], [0.799, 10.207, 12.96], [6.31, 4.404, 16.122], [9.315, 4.144, 14.96], [8.592, 2.508, 14.86]]}, "run_times": ["melt and quench of 2 cells with the learned potential PET-MAD, 64 runs (164 atoms): 2,243 to 5,578 s each on 4 vCPUs (AMD EPYC, Intel Xeon).", "r²SCAN relaxation, 128 runs (164 atoms): 92 to 671 s each on 16 vCPUs (AMD EPYC, Intel Xeon).", "HSE06 single point, 4 runs (164 atoms): 344 to 856 s each on 16 vCPUs (AMD EPYC, Intel Xeon)."]}